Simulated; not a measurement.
{"material": "amorphous SiO₂/largely crystalline HfO₂ with an oxide layer of 50% Pa and 50% Ta, at 3.6×10¹⁴ cations/cm²", "family": "thinner and thicker dipole layers between amorphous silica and largely crystalline hafnia", "design": {"dopant": "Ta", "codopant": "Pa", "share": 50, "cations": 4}, "added_cations_1e14_per_cm2": {"Pa": 1.81, "Ta": 1.81}, "method": "Learned potentials made this structure. NEP89 quenched the two films, and PET-MAD relaxed them, and then, with every mass set to 25 u, melted the middle of the stack at 5000 K, held it at 3200 K for 4.5 ps, cooled it to 1400 K in 9 ps and then to 100 K, and relaxed it. r²SCAN at 500 eV (PAW, Γ point, dipole correction) then relaxed it for up to 12 steps, towards 0.12 eV/Å. Atoms tagged 0 stayed where the potentials put them, and those tagged 2 moved as one body. The undoped stacks' and crystalline oxides' values were calculated beforehand in the DFT code, with the same PAW files. A threshold shift is the vacuum step of a blank, which is the same stack with a layer of HfO₂, less this stack's. The blank's layer has as many cations as this one. What HSE06 adds to the blank is taken from a blank with eight. No cell was tested for whether bonds still join the silica to the hafnia.", "check_against_measurements": "At this dose the method failed its check. With La, Al and Y, mean shifts from the blank were 0.165 V off, where predicting no shift gives 0.166, though the three came out in the measured order. From the stack with no layer, which wasn't the check's zero, they were 0.05 V off. The measured values were interpolated or scaled from other doses, and the other elements and quantities are unchecked at this one. No measured shift was compared for Pa. Measured with Ta alone, in other stacks: about +0.1 V from a cap of unknown dose (Sato et al., VLSI Symposium 2008).", "limits": "There is no silicon channel, gate metal or fixed charge, and the layer was put at the interface by hand. The potentials have no explicit long-range electrostatics. PET-MAD's energies favour large dipoles more than r²SCAN's do, so it probably exaggerates differences between layers. The slab's free faces can set its gap. The melt's height is fixed by an assumed volume for each oxide, which the added thickness mostly repeats.", "note": "This is one small glass. Its step scatters from glass to glass by 0.6 to 1.2 V, depending on the layer, so only the mean of many is a prediction. A state's shares are as the DFT code divides it among the atoms, and another division would give other shares.", "zero_of_the_shifts": "The blank only adds HfO₂ to HfO₂, which should shift nothing, yet its vacuum step lies 0.21 ± 0.05 V from that of the stack with no layer, for an unknown cause. So the zero of these shifts is unsure by about that much, and those from the blank were mostly more negative than the measured ones.", "threshold_shift_of_all_cells_V": {"mean": -0.216, "standard_error": 0.064, "cells": 125, "mean_from_the_stack_with_no_layer": -0.003}, "r2SCAN": {"vacuum_step_hafnia_less_silica_eV": -0.606, "slab_gap_eV": 2.237, "highest_filled_state_shares": {"Si": 0.0, "O": 0.95, "Hf": 0.05, "Pa": 0.0, "Ta": 0.0}, "lowest_empty_state_shares": {"Si": 0.0, "O": 0.09, "Hf": 0.0, "Pa": 0.91, "Ta": 0.0}, "threshold_shift_V": -0.837, "largest_force_left_eV_per_angstrom": 0.094, "dopants": {"Pa": {"effective_coordination_number": 4.9, "oxygen_bond_angstrom": 2.142, "share_of_its_oxygens_on_Si": 0.1, "share_of_its_oxygens_on_Hf": 0.9}, "Ta": {"effective_coordination_number": 5.37, "oxygen_bond_angstrom": 1.948, "share_of_its_oxygens_on_Si": 0.55, "share_of_its_oxygens_on_Hf": 0.45}}, "Si_O_Si_bridges": 42, "oxygens_on_one_Si": 12, "O_O_bonds": 0}, "structure_from_the_learned_potentials": {"cell_angstrom": [10.5, 10.5, 28.0], "elements": "Si O O O O O O Si O Si O O Si O Si Si O O O O O O O Si O Si Si Si O Si O O Si O Si O O O Si Si O O O O O O Si Si O O O O O O Si Si O O O O O Si Si O O O O Si O Si O Si Hf O O Hf O O Hf Hf Hf O O Hf O O Hf O O O O O O Hf Hf O O Hf O O O O O O O O Hf O O Hf O O Hf Hf O O Hf O O O O O O Hf O Hf O O O Hf O O O Hf Hf Hf Hf O O O O O Hf Hf O O O O O Pa O Ta Pa O O O O Ta", "tags": "11101010101011101001100101010110001111101001011000011100110100110100000121111222111222112121221211121112111222122122121122212111121221212121222211111111111111", "positions_angstrom": [[4.735, 4.743, 14.261], [2.467, 10.242, 11.142], [10.178, 6.807, 11.437], [4.388, 4.452, 6.08], [1.496, 5.7, 12.936], [7.135, 4.186, 6.013], [2.422, 2.124, 12.253], [8.097, 5.47, 6.389], [2.712, 1.234, 14.618], [2.338, 1.19, 5.825], [6.344, 1.425, 9.804], [5.652, 2.505, 7.458], [5.179, 8.026, 9.618], [7.781, 7.801, 11.288], [6.895, 6.463, 11.436], [0.326, 8.301, 8.45], [9.759, 9.374, 11.757], [5.387, 7.601, 8.058], [7.51, 8.94, 6.991], [7.34, 0.123, 11.875], [4.734, 0.858, 11.734], [2.685, 3.723, 7.793], [7.8, 0.941, 7.582], [9.984, 3.091, 10.153], [9.202, 10.196, 5.436], [1.544, 1.853, 13.64], [0.176, 9.542, 5.767], [0.016, 5.497, 12.293], [9.549, 5.746, 5.688], [3.208, 1.164, 11.207], [8.54, 3.336, 9.4], [5.148, 8.707, 5.796], [6.307, 1.23, 8.23], [0.181, 9.492, 7.382], [2.499, 8.684, 10.729], [3.613, 8.277, 9.672], [9.404, 8.218, 9.288], [2.703, 7.832, 12.098], [7.531, 4.624, 9.059], [5.132, 10.328, 6.052], [6.99, 5.924, 12.927], [1.743, 5.409, 5.852], [5.978, 4.854, 8.294], [10.373, 4.235, 11.263], [0.517, 6.892, 7.66], [3.254, 1.853, 9.724], [2.77, 6.644, 13.217], [0.481, 6.482, 6.086], [0.49, 7.967, 5.3], [2.345, 2.781, 5.367], [3.814, 0.568, 5.507], [5.833, 9.422, 10.118], [1.251, 8.49, 9.742], [9.653, 1.735, 11.002], [2.765, 4.144, 6.222], [6.256, 7.944, 6.728], [7.474, 5.299, 10.486], [9.67, 5.388, 13.692], [8.501, 5.274, 7.964], [5.48, 0.04, 14.665], [6.557, 0.323, 5.39], [7.849, 10.387, 6.32], [6.075, 0.286, 10.943], [0.358, 0.811, 13.361], [1.267, 0.123, 5.195], [0.788, 2.73, 9.236], [5.297, 0.058, 7.678], [2.272, 2.344, 8.538], [1.971, 1.234, 7.408], [5.749, 4.013, 6.904], [7.004, 6.656, 6.109], [9.314, 8.07, 10.908], [9.951, 2.134, 22.37], [3.669, 3.908, 15.222], [7.014, 3.863, 19.17], [0.288, 2.757, 18.623], [7.108, 5.757, 17.127], [3.553, 3.882, 22.796], [2.111, 7.381, 21.274], [4.702, 5.63, 22.362], [4.583, 1.886, 14.732], [6.706, 9.045, 17.12], [1.438, 5.05, 16.434], [9.95, 5.633, 22.378], [5.951, 5.632, 20.778], [5.993, 0.38, 22.744], [2.988, 0.425, 17.413], [1.928, 3.82, 19.058], [8.802, 7.384, 22.805], [7.429, 7.926, 14.769], [8.805, 0.39, 22.804], [4.614, 7.403, 18.812], [8.803, 3.881, 22.8], [4.7, 9.128, 22.368], [8.405, 10.131, 17.674], [0.701, 9.126, 20.793], [5.619, 5.841, 15.088], [7.676, 5.824, 14.826], [9.71, 4.453, 18.612], [0.744, 3.884, 22.743], [4.637, 3.743, 18.536], [1.854, 2.077, 17.283], [10.104, 2.888, 16.548], [3.229, 9.13, 20.98], [3.907, 5.711, 17.235], [4.586, 0.399, 18.707], [0.607, 9.309, 18.751], [8.48, 2.134, 20.981], [0.745, 0.383, 22.743], [7.366, 7.383, 21.271], [9.44, 8.339, 18.101], [3.553, 7.381, 22.795], [9.952, 9.132, 22.38], [5.965, 2.159, 18.61], [8.48, 9.135, 20.994], [3.225, 5.631, 20.979], [8.813, 6.174, 18.115], [0.708, 2.132, 20.787], [4.417, 1.926, 16.725], [7.112, 0.278, 19.186], [0.699, 5.636, 20.791], [3.232, 2.13, 20.986], [5.994, 3.888, 22.743], [5.535, 9.128, 18.766], [3.554, 0.379, 22.799], [3.069, 3.751, 17.247], [1.639, 9.316, 16.968], [2.928, 7.306, 14.736], [7.179, 1.684, 17.047], [7.368, 0.384, 21.276], [2.054, 0.213, 19.162], [8.478, 5.634, 20.99], [5.993, 7.378, 22.739], [5.705, 5.606, 18.639], [7.364, 3.884, 21.271], [8.507, 1.968, 15.609], [4.7, 2.131, 22.375], [7.255, 7.155, 19.196], [5.954, 2.138, 20.792], [8.368, 3.972, 15.192], [0.744, 7.383, 22.752], [5.954, 9.127, 20.786], [2.115, 3.881, 21.27], [2.117, 0.38, 21.272], [4.016, 5.605, 13.078], [5.489, 6.886, 10.732], [5.541, 3.388, 13.8], [0.871, 3.233, 14.213], [4.154, 9.078, 16.769], [2.617, 7.281, 16.995], [8.292, 1.562, 13.717], [10.423, 4.454, 15.419], [5.656, 8.58, 15.244], [1.777, 7.528, 18.922], [9.973, 0.584, 18.598], [9.091, 0.106, 15.958], [9.492, 6.095, 16.167], [9.183, 0.602, 12.367]]}, "structure_after_r2SCAN": {"cell_angstrom": [10.5, 10.5, 28.0], "elements": "Si O O O O O O Si O Si O O Si O Si Si O O O O O O O Si O Si Si Si O Si O O Si O Si O O O Si Si O O O O O O Si Si O O O O O O Si Si O O O O O Si Si O O O O Si O Si O Si Hf O O Hf O O Hf Hf Hf O O Hf O O Hf O O O O O O Hf Hf O O Hf O O O O O O O O Hf O O Hf O O Hf Hf O O Hf O O O O O O Hf O Hf O O O Hf O O O Hf Hf Hf Hf O O O O O Hf Hf O O O O O Pa O Ta Pa O O O O Ta", "tags": "11101010101011101001100101010110001111101001011000011100110100110100000121111222111222112121221211121112111222122122121122212111121221212121222211111111111111", "positions_angstrom": [[4.487, 4.69, 14.113], [2.556, 10.215, 11.134], [9.993, 6.537, 11.151], [4.388, 4.452, 6.08], [1.444, 5.453, 12.421], [7.135, 4.186, 6.013], [2.642, 2.01, 12.499], [8.097, 5.47, 6.389], [2.396, 0.949, 14.719], [2.338, 1.19, 5.825], [6.352, 1.352, 9.806], [5.652, 2.505, 7.458], [5.072, 7.959, 9.594], [7.652, 7.654, 11.131], [6.763, 6.328, 11.346], [0.326, 8.301, 8.45], [9.68, 9.119, 11.746], [5.387, 7.601, 8.058], [7.51, 8.94, 6.991], [7.298, -0.096, 11.833], [4.784, 0.88, 11.738], [2.685, 3.723, 7.793], [7.8, 0.941, 7.582], [9.866, 2.875, 9.97], [9.202, 10.196, 5.436], [1.409, 1.698, 13.639], [0.176, 9.542, 5.767], [-0.111, 5.272, 12.05], [9.549, 5.746, 5.688], [3.257, 1.147, 11.238], [8.439, 3.209, 9.227], [5.148, 8.707, 5.796], [6.307, 1.23, 8.23], [0.181, 9.492, 7.382], [2.463, 8.669, 10.675], [3.498, 8.19, 9.566], [9.358, 8.187, 9.203], [2.618, 7.767, 12.001], [7.512, 4.566, 9.011], [5.132, 10.328, 6.052], [6.78, 5.808, 12.834], [1.743, 5.409, 5.852], [5.978, 4.854, 8.294], [10.15, 3.924, 11.179], [0.517, 6.892, 7.66], [3.198, 1.904, 9.796], [2.592, 6.434, 12.947], [0.481, 6.482, 6.086], [0.49, 7.967, 5.3], [2.345, 2.781, 5.367], [3.814, 0.568, 5.507], [5.646, 9.364, 10.152], [1.163, 8.584, 9.767], [9.576, 1.394, 10.604], [2.765, 4.144, 6.222], [6.256, 7.944, 6.728], [7.397, 5.131, 10.477], [9.677, 5.284, 13.513], [8.501, 5.274, 7.964], [5.28, 0.083, 14.436], [6.557, 0.323, 5.39], [7.849, 10.387, 6.32], [6.052, 0.208, 10.922], [0.368, 0.656, 13.04], [1.267, 0.123, 5.195], [0.749, 2.692, 9.133], [5.297, 0.058, 7.678], [2.272, 2.344, 8.538], [1.971, 1.234, 7.408], [5.749, 4.013, 6.904], [7.004, 6.656, 6.109], [9.202, 7.903, 10.796], [9.448, 1.959, 21.985], [3.325, 3.821, 14.908], [6.556, 3.708, 18.788], [-0.144, 2.51, 18.267], [6.756, 5.516, 16.837], [3.05, 3.708, 22.411], [1.607, 7.207, 20.89], [4.198, 5.456, 21.978], [4.278, 1.831, 14.453], [6.282, 8.891, 16.743], [1.085, 4.947, 16.22], [9.446, 5.458, 21.993], [5.448, 5.457, 20.393], [5.49, 0.206, 22.359], [2.537, 0.27, 16.961], [1.467, 3.632, 18.725], [8.298, 7.21, 22.42], [7.106, 7.856, 14.518], [8.301, 0.215, 22.419], [4.078, 7.29, 18.371], [8.299, 3.707, 22.415], [4.196, 8.954, 21.983], [7.964, 10.03, 17.246], [0.197, 8.952, 20.408], [5.245, 5.917, 14.907], [7.334, 5.754, 14.762], [9.276, 4.211, 18.243], [0.241, 3.71, 22.358], [4.169, 3.57, 18.32], [1.428, 1.931, 16.941], [9.668, 2.649, 16.19], [2.725, 8.955, 20.596], [3.565, 5.472, 16.941], [4.111, 0.21, 18.292], [0.162, 9.128, 18.363], [7.977, 1.96, 20.596], [0.241, 0.209, 22.358], [6.863, 7.209, 20.886], [8.948, 8.235, 17.746], [3.049, 7.207, 22.41], [9.448, 8.958, 21.995], [5.496, 1.984, 18.229], [7.976, 8.961, 20.609], [2.722, 5.457, 20.594], [8.415, 5.97, 17.891], [0.204, 1.958, 20.402], [4.06, 1.868, 16.454], [6.637, 0.099, 18.788], [0.196, 5.462, 20.406], [2.728, 1.956, 20.601], [5.49, 3.714, 22.358], [5.095, 8.984, 18.381], [3.05, 0.205, 22.414], [2.661, 3.583, 16.99], [1.266, 9.083, 16.625], [2.566, 6.999, 14.489], [6.772, 1.568, 16.691], [6.864, 0.21, 20.891], [1.563, 0.069, 18.752], [7.975, 5.46, 20.605], [5.489, 7.203, 22.354], [5.253, 5.411, 18.294], [6.861, 3.71, 20.886], [8.063, 1.894, 15.208], [4.196, 1.957, 21.99], [6.745, 6.995, 18.82], [5.45, 1.963, 20.408], [8.087, 3.913, 14.839], [0.24, 7.209, 22.368], [5.45, 8.953, 20.401], [1.612, 3.706, 20.885], [1.613, 0.206, 20.887], [3.893, 5.465, 12.811], [5.357, 6.779, 10.662], [5.438, 3.368, 13.832], [0.706, 3.077, 14.094], [3.777, 8.921, 16.296], [2.309, 7.096, 16.734], [8.382, 1.689, 13.267], [10.097, 4.302, 15.195], [5.327, 8.538, 14.853], [1.264, 7.338, 18.567], [9.517, 0.436, 18.177], [8.594, -0.001, 15.482], [9.132, 5.961, 15.982], [9.168, 0.446, 12.132]]}, "run_times": ["melt and quench of 2 cells with the learned potential PET-MAD, 64 runs (158 atoms): 1,996 to 6,061 s each on 4 vCPUs (AMD EPYC, Intel Xeon).", "r²SCAN relaxation, 128 runs (158 atoms): 222 to 3,724 s each on 16 vCPUs (AMD EPYC, Intel Xeon).", "HSE06 single point, 4 runs (158 atoms): 370 to 707 s each on 16 vCPUs (AMD EPYC, Intel Xeon)."]}